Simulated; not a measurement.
{"formula": "VCoIrAl", "space_group": "F-43m", "property": "magnetocrystalline anisotropy and orbital moments", "method": {"name": "r²SCAN with spin–orbit coupling, by second variation with a local stand-in for r²SCAN's exchange–correlation kernel in the spins' response", "program": "dft", "known_error": "We haven't tested its orbital moments against measurements."}, "notes": ["Orbital moments are means over a site's atoms, within atomic spheres, in second variation, and positive where parallel to the atom's spin.", "The finest k-mesh has 729 points, with 42 empty bands and a smearing of 0.1 eV.", "The remaining notes are on the crystal's structure and ground state.", "r²SCAN can give a metal moments that are too large, or that the real one lacks, and can choose the wrong order."], "values": {"anisotropy_constant_MJ_per_m3": null, "spin_magnetisation_T": 0.45, "orbital_moments_μB": {"spins along a": {"Co": 0.015, "Ir": -0.009}}}, "structure": {"cell": {"a": 5.916}, "sites": [["V", "4a", 0, 0, 0], ["Co", "4c", 0.25, 0.25, 0.25], ["Ir", "4d", 0.75, 0.75, 0.75], ["Al", "4b", 0.5, 0.5, 0.5]], "relaxed_in": "r²SCAN", "starting_structure": "a calculated one from the Open Quantum Materials Database"}, "ground_state": {"method": "r²SCAN", "program": "dft", "energy_above_hull_meV_per_atom": 0, "magnetic_order": "ferromagnetic"}, "notes_on_the_results": {"notes": ["Spin–orbit coupling is added to the collinear state by second variation. In r²SCAN the spin moments within atomic spheres are V 0.49, Co 1.59, Ir 0.06, Al −0.03 μB.", "The crystal and its order are cubic, so to second order in the coupling no direction is favoured. The fourth-order constant that is left isn't calculated. In a metal it is usually some hundredths of a MJ/m³, but can be much more where an atom has a large orbital moment."]}, "run_times": {"this_property": ["r²SCAN single point with force-theorem magnetic anisotropy (4 atoms, 9×9×9 k-mesh, spin-polarised): 26 s on 4 vCPUs (AMD EPYC)."]}}